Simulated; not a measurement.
{"formula": "Cs2Co3(N3)8", "space_group": "P2_1/c", "property": "relaxed structure and formation energy", "method": {"name": "r²SCAN", "program": "dft", "known_error": "On compounds other than oxides and halides in our tests, it missed measured formation enthalpies by 0.06 eV per atom and volumes by 1.6% on average. Its competing phases and elements may have used any of our builds. Put on one zero, their energies agreed within 0.13 meV per atom in nine of ten, but about one magnetic run in fifty ended in another state."}, "notes": ["The hull is built from a list of measured and predicted phases of these elements, in the same method. Most of those were relaxed by a learned potential and then loosely by DFT, which in a few left the potential's cell as it was.", "In our tests the cohesive energies of 22 transition metals missed by 0.4 eV per atom on average, and a compound carries its elements' errors in proportion.", "A label such as Co1 counts that element's sites, in the structure's order.", "The formation energy is relative to bcc Cs, ferromagnetic fcc Co (lower in r²SCAN than its usual form) and N₂ molecules.", "Our list of phases has no other structure of this formula, so none was compared.", "r²SCAN makes azides too stable beside N₂. In our tests without dispersion, 11 metal azides all came out below their measured formation enthalpies (Gray and Waddington, 1956, Proc. R. Soc. Lond. A 235, 106), by 0.5 to 1.1 eV for each N₃ group. So an azide can seem stable though the real one would release energy by giving off N₂.", "r²SCAN can choose the wrong magnetic order, or give one to a crystal that really has none."], "caution": "Some of these results are doubtful; see the notes after them.", "structure": {"cell": {"a": 11.443, "b": 5.578, "c": 15.91, "beta": 115.82}, "sites": [["Cs", "4e", 0.4538, 0.1391, 0.8436], ["Co", "2a", 0, 0, 0], ["Co", "4e", -0.0016, 0.5007, 0.8936], ["N", "4e", 0.1073, 0.6843, 0.6244], ["N", "4e", 0.1023, 0.6814, 0.4395], ["N", "4e", 0.1103, 0.1662, 0.5295], ["N", "4e", 0.1261, 0.2405, 0.2846], ["N", "4e", 0.1366, 0.1343, 0.7286], ["N", "4e", 0.1263, 0.1145, 0.3431], ["N", "4e", 0.2082, 0.6416, 0.4454], ["N", "4e", 0.2171, 0.6548, 0.6799], ["N", "4e", 0.2266, 0.1474, 0.5681], ["N", "4e", 0.3104, 0.6046, 0.4509], ["N", "4e", 0.3232, 0.6264, 0.7349], ["N", "4e", 0.3375, 0.1258, 0.6061]], "relaxed_in": "r²SCAN", "before_relaxation": {"source": "a measured one from the Crystallography Open Database", "space_group": "P2_1/c", "cell": {"a": 11.238, "b": 5.684, "c": 16.148, "beta": 114.25}, "sites": [["Cs", "4e", 0.4486, 0.1675, 0.8459], ["Co", "2a", 0, 0, 0], ["Co", "4e", 0.0017, 0.5003, 0.8954], ["N", "4e", 0.105, 0.6861, 0.6233], ["N", "4e", 0.1075, 0.6888, 0.4389], ["N", "4e", 0.1117, 0.1701, 0.5281], ["N", "4e", 0.1288, 0.2469, 0.2845], ["N", "4e", 0.1337, 0.1284, 0.7306], ["N", "4e", 0.138, 0.127, 0.3443], ["N", "4e", 0.2157, 0.6507, 0.4465], ["N", "4e", 0.2159, 0.662, 0.6752], ["N", "4e", 0.2281, 0.155, 0.5672], ["N", "4e", 0.3214, 0.6281, 0.4516], ["N", "4e", 0.3253, 0.6372, 0.7289], ["N", "4e", 0.342, 0.1509, 0.6028]]}}, "values": {"formation_energy_eV_per_atom": 0.286, "energy_above_hull_meV_per_atom": 349, "cohesive_energy_eV_per_atom": 4.21, "band_gap_eV": 1.4, "gap_is_direct": true, "least_direct_gap_eV": 1.4, "density_g_per_cm3": 2.83, "volume_Å3_per_atom": 15.76, "magnetic_order": "antiferromagnetic", "kind_of_order_is_decided_in_this_method": true, "net_moment_μB_per_formula_unit": 0.0, "dimensions_of_bonding": 3, "is_polar": false, "nearest_neighbours_Å": {"N–N": 1.15, "Co–N": 2.03, "Cs–N": 3.15}, "neighbours": {"Cs": "10 N at 3.15 to 3.59 Å [3 more N at 3.86 to 3.94 Å]", "Co1 and Co2": "6 N at 2.03 to 2.29 Å [CoN₆ octahedron, uneven bonds, angles 80 to 100°]", "N1 and N2": "1 N at 1.19 Å and 2 Co at 2.07 to 2.09 Å", "N3": "1 N at 1.20 Å and 3 Co (2 at 2.18 and 1 at 2.29 Å)", "N4, N7, N8 and N9": "2 N at 1.15 to 1.20 Å (175 to 180° apart)", "N5": "1 N at 1.18 Å, 1 Co at 2.03 Å (N–N–Co 131°) and 1 Cs at 3.28 Å", "N6": "1 N at 1.16 Å and 1 Co at 2.06 Å (N–N–Co 138°)", "N10": "1 N at 1.15 Å and 2 Cs at 3.15 and 3.21 Å", "N11 and N12": "1 N at 1.15 to 1.16 Å and 3 Cs at 3.22 to 3.59 Å"}, "shortest_distances_of_other_pairs_Å": {"Co–Co": 3.26}, "lowest_mixture_of_other_formulas": [{"formula": "N2", "space_group": "Pa-3", "share_of_atoms": 0.621, "formation_energy_eV_per_atom": -0.016, "structure_is_from": "the Materials Project"}, {"formula": "CsN3", "space_group": "I4/mcm", "share_of_atoms": 0.276, "formation_energy_eV_per_atom": -0.192, "structure_is_from": "the Materials Project"}, {"formula": "Co", "share_of_atoms": 0.103}], "energy_above_that_mixture_meV_per_atom": 349}, "measured": ["Measured at an unlisted temperature: a = 11.238 Å, b = 5.684 Å, c = 16.148 Å and β = 114.25° (Mautner et al., Monatshefte für Chemie 119, 509, 1988; COD 1538803). The relaxed volume is 2.8% smaller. In the measured cell, the relaxed fractional coordinates put every atom within 0.19 Å of its measured place. One N atom's nearest N in the measured crystal lies at 1.14 Å, and in the relaxed one those two lie 1.18 Å apart. Either the calculation or the measurement may be at fault, since published coordinates are often much less sure than the cell.", "Measured: volume 16.21 Å³/atom (diffraction)."], "notes_on_the_results": {"notes": ["DFT reaches this structure both by itself and after a learned potential has taken the relaxation's first steps. No distortion of lower symmetry was looked for, except any that an order of spins or orbitals brings, so the crystal may be unstable against one.", "Through its 6 N, Co1 shares edges with 4 Co. Through its 6 N, Co2 shares edges with 3 Co. That count leaves out Cs.", "The relaxed crystal is itself among the listed phases, one from the Materials Project, and the Materials Project or the COD lists a sample in its space group.", "The band gap is direct, at the zone-boundary point k = (0.5, 0.5, 0). The valence bands are as high at the zone-boundary point k = (0, 0.5, 0), to within 0.01 eV. The conduction bands are as low at the zone-boundary point k = (0.5, 0.5, −0.5), to within 0.01 eV. Here k is in the reciprocal axes of the conventional cell.", "Without a U, the gap in r²SCAN of a compound with moments on an open d shell can be several times too narrow."]}, "run_times": {"relaxation_and_ground_state": ["The learned potential PET-OMat, first guess at the structure, which DFT may not use (58 atoms): 18 s on 4 vCPUs (AMD EPYC).", "r²SCAN single point, 24 runs: from 8 s (58 atoms, 12 k-points, light settings) to 3.1 min (58 atoms, 48 k-points, spin-polarised) on 16 vCPUs, summing to 15 min.", "r²SCAN relaxation, 3 runs (58 atoms, spin-polarised): from 38 s (12 k-points, 7 steps) to 63 s (8 k-points, 8 steps) on 16 vCPUs, summing to 2.6 min.", "r²SCAN single point with band energies, 2 runs (58 atoms, 48 k-points, spin-polarised): 1.9 min (bands at 69 k-points) and 6.1 min (bands at 55 k-points) on 16 vCPUs.", "Together these used 6.8 vCPU-hours."]}}